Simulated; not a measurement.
{"formula": "Y3Ag2Al7", "space_group": "R-3m", "property": "dilute substitutional solute", "of": {"solute": "Ru"}, "method": {"name": "r²SCAN supercell, relaxed in a fixed cell and corrected for its strain", "program": "dft", "known_error": "In pure non-magnetic metals, plain r²SCAN missed 22 measured heats of solution by 0.13 eV on average and up to 0.5, 32 changes of volume by 0.6 Å³ and up to 3.8, with transition metals' the worst, and 18 bindings with a vacancy by 0.07 eV and up to 0.2, and all three heats at saturation were 0.3 to 0.7 eV too high; no compound was checked."}, "notes": ["One atom of Ru took the place of one of Al or Ag or Y in a supercell of 48 atoms that repeats every 10.8 Å, and the atoms were relaxed in the fixed cell. Each of five unlike sites was calculated.", "An element's sites are numbered in the order in which the structure lists them."], "caution": "Some of these results are doubtful; see the notes after them.", "structure": {"cell": {"a": 5.536, "c": 26.249}, "sites": [["Y", "3a", 0, 0, 0], ["Y", "6c", 0, 0, 0.1423], ["Ag", "6c", 0, 0, 0.3356], ["Al", "3b", 0, 0, 0.5], ["Al", "18h", 0.1631, 0.8369, 0.2501]], "relaxed_in": "r²SCAN", "starting_structure": "a calculated one from the Materials Cloud three-dimensional crystals database, as copied in the data set Massive Atomic Diversity"}, "values": {"replaces": "Al", "site": ["Al", "3b", 0, 0, 0.5], "heat_of_solution_from_its_element_eV": -0.86, "chemical_potential_of_the_replaced_atom_for_that_heat_from_its_element_eV": -0.44, "heat_of_solution_at_saturation_eV": 0.6, "change_of_volume_Å3_per_solute_atom": -4.4}, "ground_state": {"method": "r²SCAN", "program": "dft", "energy_above_hull_meV_per_atom": 0, "magnetic_order": "none"}, "notes_on_the_results": {"notes": ["Its heat of solution on Al1 is −0.86 eV, counted from hcp Ru (space group P6_3/mmc), so dissolving it gives off heat. That is for the growth of the host that favours the solute most, with a chemical potential, counted from the element at 0 K, of −0.44 eV for Al, in equilibrium with solid YAl₂ from the Materials Project and solid Y₂Ag₄Al₃ from our own calculations. The heat would be −0.70 eV on Ag, −0.25 eV on Al2, 0.18 eV on Y2 and 1.67 eV on Y1, in the growth that favours each. So those differences needn't be site preferences. The Ru prefers the site of Al1 to that of Ag by 0.31 eV where the host is grown poorest in Al, the site of Ag to that of Al1 by 0.15 eV where it is poorest in Ag, and the site of Ag to that of Al1 by 0.07 eV where it is poorest in Y. At saturation the heat on Al1 is 0.60 eV, with chemical potentials, counted from the elements at 0 K, of −1.46 eV for Ru and −0.44 eV for Al, in equilibrium with solid YAl₂ from the Materials Project, solid Y₂Ag₄Al₃ from our own calculations and solid Y₃Ru₄Al₁₂ (structure by analogy). That heat depends on how stable solid Y₂Ag₄Al₃ and solid Y₃Ru₄Al₁₂ really are, for which only a predicted structure was used. The higher the heat at saturation, the less dissolves.", "With the Ru on Al1, relaxing moves the nearest atoms: 6 Al by 0.11 Å inwards; 6 Y by under 0.01 Å. The Ru stays on the site, and as nearest neighbours has 6 Al at 2.62 Å and 6 Y at 3.26 Å. By the cell's stress and the host's bulk modulus, each atom of Ru would shrink the crystal by 4.4 Å³, or 23% of a mean atom's volume. The Ru has next to no moment.", "On Ag the Ru would change the volume by −3.4 Å³, and has 6 Al at 2.57 to 2.64 Å, 3 Y at 3.11 Å and 3 Ag at 3.23 Å. On Al2 it would change the volume by −2.2 Å³, and has 5 Al at 2.54 to 2.69 Å, 2 Ag at 2.85 to 2.89 Å and 3 Y at 3.07 Å. On Y2 it would change the volume by −10.0 Å³, ends 0.94 Å off the site, and has 1 Y at 2.67 Å and 6 Al at 2.75 Å. On Y1 it would change the volume by −4.4 Å³, ends 1.32 Å off the site, and has 1 Y at 2.53 Å and 6 Al at 2.85 Å.", "No site between the atoms was calculated. Each cell was relaxed again after the Ru had been pushed 0.3 Å off its place, so that no symmetry could hold it. That lowered the cell's energy by 1.25 eV for the lone Ru on Y1, and the results above are for that form. A lower form may still have been missed. Zero-point motion and the entropy of vibrations are left out."]}, "run_times": {"this_property": ["Choice of a supercell: 3 s on 16 vCPUs (AMD EPYC).", "r²SCAN single point (12 atoms, 784 k-points): 12 s on 16 vCPUs (AMD EPYC).", "r²SCAN single point, 14 runs: from 7 s (12 atoms, 784 k-points) to 2.6 min (48 atoms, 196 k-points) on 16 vCPUs (AMD EPYC), summing to 11 min.", "r²SCAN relaxation in a fixed cell, 18 runs (48 atoms, 16 k-points): from 10 s (4 steps) to 2.7 min (spin-polarised, 13 steps) on 16 vCPUs (AMD EPYC), summing to 11 min.", "Together these used 5.8 vCPU-hours.", "Its runs, timed or not, include those on the perfect crystal, but not any shared ones behind its elements' energies and its competing phases."]}}